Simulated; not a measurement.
{"formula": "LiAl(NH2)4", "space_group": "P2_1/c", "property": "point defect", "of": {"defect": "Li vacancy"}, "method": {"name": "HSE06 supercell at one k-point, with the atoms held where r²SCAN+rVV10 left them after a search in PBEsol, and corrected for its size", "program": "VASP 6.6.1, with our DFT code for the band gap and the permittivities, and pydefect 0.10.1 for the correction", "known_error": "This sort of defect wasn't checked systematically, but donors' levels deeper than 0.1 eV were 0.3 eV from measured ones on average, and anion vacancies' 0.5 eV; it binds localised holes less deeply than our study in r²SCAN, by up to 2 eV in the widest gaps."}, "notes": ["Charges from +1 to −1 were calculated, in a supercell of 112 atoms whose images lie 10.1 Å apart. There, at one mean-value k-point, away from Γ, VASP relaxed seven defect structures with PBEsol, and then, with r²SCAN+rVV10, the best at each charge that the defect held. A relaxation stops, often at its first step in the second functional, once it is predicted to gain under 4 meV more in the first or 8 meV in the second, and that gain is counted. One that runs out of steps may have up to 50 meV left. The size correction (after Kumagai and Oba) uses a static permittivity of 3.7 to 4.4 by axis.", "Only the nearest neighbours are listed, so longer bonds may be left out.", "The remaining notes are on the crystal's structure and ground state.", "The gap in r²SCAN+rVV10 is typically 20 to 30% too narrow, by our tests."], "caution": "Some of these results are doubtful; see the notes after them.", "structure": {"cell": {"a": 7.173, "b": 7.07, "c": 11.601, "beta": 126.99}, "sites": [["Li", "4e", 0.1507, 0.0384, 0.3772], ["Al", "4e", 0.3631, 0.7373, 0.3569], ["N", "4e", 0.2063, 0.5404, 0.2252], ["N", "4e", 0.2578, 0.7409, 0.969], ["N", "4e", 0.2618, 0.5381, 0.75], ["N", "4e", 0.3113, 0.2382, 0.017], ["H", "4e", 0.1023, 0.6953, 0.4274], ["H", "4e", 0.1421, 0.5592, 0.6422], ["H", "4e", 0.2088, 0.5474, 0.1385], ["H", "4e", 0.2368, 0.2498, 0.5686], ["H", "4e", 0.2461, 0.115, 0.9605], ["H", "4e", 0.2525, 0.0942, 0.7633], ["H", "4e", 0.3657, 0.7203, 0.5742], ["H", "4e", 0.3913, 0.038, 0.2605]], "relaxed_in": "r²SCAN+rVV10", "starting_structure": "a calculated one from the Open Quantum Materials Database"}, "values": {"host_band_gap_eV": 5.01, "stable_charges": [0, -1], "further_charges_may_be_stable": true, "transition_levels": [{"charges": "0/-1", "above_valence_band_eV": 1.34, "below_conduction_band_eV": 3.66}]}, "ground_state": {"method": "r²SCAN+rVV10", "program": "our DFT code", "energy_above_hull_meV_per_atom": 0, "magnetic_order": "none"}, "notes_on_the_results": {"notes": ["VASP then ran HSE06 on two of the defect's structures and on the perfect cell, with the atoms held. Those are the states that were stable in r²SCAN or might become so, and the hybrid hasn't tested any other charge. The valence-band top is the perfect cell's highest level, moved by r²SCAN's step from its k-point to the true top, and the gap of 5.0 eV is HSE06's by our DFT code.", "As the Fermi level rises through the gap, the defect's charge goes from 0 to −1. (0/−1) lies 1.34 eV above the valence-band top and 3.66 eV below the conduction-band bottom. No positive state was found to be stable in the gap (but no starting structure put a second hole into the first one's distortion).", "Counting from the valence-band top, the study from r²SCAN+rVV10's energies, in the same gap, has (0/−1) at 2.20 eV. That study's energy at a charge of 0 isn't plain r²SCAN's, whose self-interaction tends to spread a carrier. The trapped hole's energy is taken from its orbital, as calculated in the same structure without that carrier.", "At a charge of −1, one H atom nearby moves 1.3 Å towards the site, and then has 1 N at 1.02 Å, while 3 other H atoms move 1.0 to 1.1 Å. At a charge of 0, with one unpaired electron and 78% of the atoms' spin on one N, one H atom nearby moves 1.4 Å towards the site, and then has 1 N at 1.03 Å, while 2 other H atoms move 1.2 to 1.3 Å.", "With self-interaction taken out, the study in r²SCAN traps a hole 2.20 eV from the valence-band top, at a charge of 0. Methods can differ by half an eV or more on such a carrier, even on one structure.", "HSE06 often makes so wide a gap too narrow, by a few tenths of an eV or, in the widest, by over 2 eV, so levels may lie further from one edge or both than is given, and one just inside the true gap may be missed.", "The remaining notes are on the crystal's structure and ground state.", "Learned potentials relaxed some other structures of this formula and put them higher, and DFT didn't calculate them, so one may still be lower."]}, "run_times": {"this_property": ["Our DFT code, r²SCAN single point, 2 runs (56 atoms): 7 s (96 k-points) and 12 s (24 k-points) on 16 vCPUs.", "Our DFT code, r²SCAN single point with band energies, 3 runs (56 atoms): from 5 s (24 k-points, bands at 5 k-points) to 14 s (48 k-points, bands at 4 k-points) on 16 vCPUs, summing to 28 s.", "Our DFT code, HSE06 single point (56 atoms, 12 k-points): 1.9 min on 16 vCPUs (Intel Xeon).", "Our DFT code, r²SCAN DFPT Γ-point phonons, permittivity and Born charges with their ground state (56 atoms, 24 k-points, further k-points of its own for the field's response): 1.9 min on 16 vCPUs (Intel Xeon).", "pydefect, finite-size charge corrections, 18 runs: 2 to 11 s each on 4 vCPUs (AMD EPYC), summing to 67 s.", "Its runs, timed or not, include those on the perfect crystal, and the semilocal search for the defect's structures."]}}